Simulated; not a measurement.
{"formula": "K6SnF12", "space_group": "R-3", "property": "magnetic ground state among collinear orders", "method": {"name": "r²SCAN", "program": "dft", "known_error": "On oxides and halides that come out as metals without a U in our tests, it told rightly whether a magnet has a net moment or is an antiferromagnet in 25 of 44, and gave moments to 32 of 38 that have no magnetic order. Its competing phases and elements may have used any of our builds. Put on one zero, their energies agreed within 0.13 meV per atom in nine of ten, but about one magnetic run in fifty ended in another state."}, "notes": ["The moments are spins alone, and a site's is that within a sphere whose radius is about 0.4 of its atom's shortest bond.", "A label such as F2 counts that element's sites, in the structure's order.", "The values with spin–orbit coupling rest on a further run, with no atom moved and the spins started along c. All the others leave it out.", "r²SCAN can give a metal moments that are too large, or that the real one lacks, and can choose the wrong order."], "caution": "Some of these results are doubtful; see the notes after them.", "values": {"magnetic_order": "ferromagnetic", "kind_of_order_is_decided_in_this_method": false, "net_moment_μB_per_formula_unit": 2.0, "magnetisation_T": 0.064, "site_moments_μB": {"F2": 0.34}, "spin_polarisation_at_fermi_level_percent": -100, "whole_band_gap_of_the_insulating_spin_eV": 6.21, "with_spin_orbit": {"sizes_of_spin_moments_μB": {"F": {"from": 0.0, "to": 0.34}}, "net_spin_moment_μB_per_formula_unit": 2.0}, "without_it_on_the_same_k_points": {"sizes_of_spin_moments_μB": {"F": {"from": 0.0, "to": 0.34}}, "net_spin_moment_μB_per_formula_unit": 2.0}, "list_of_orders": [{"order": "parallel spins", "energy_meV_per_magnetic_atom": 0}, {"order": "spins opposed in 1/3 of the F2–F2 pairs at 3.29 Å", "energy_meV_per_magnetic_atom": 2.4}, {"order": "spins opposed in 2/3 of the F2–F2 pairs at 3.29 Å", "energy_meV_per_magnetic_atom": 4.1}, {"order": "spins opposed in all of the F2–F2 pairs at 3.29 Å", "energy_meV_per_magnetic_atom": 4.6}]}, "structure": {"cell": {"a": 11.016, "c": 10.381}, "sites": [["K", "18f", 0.0722, 0.2634, 0.6505], ["Sn", "3a", 0, 0, 0], ["F", "18f", 0.0459, 0.1674, 0.8948], ["F", "18f", 0.0708, 0.2521, 0.3961]], "relaxed_in": "r²SCAN", "starting_structure": "a calculated one from the Alexandria database"}, "ground_state": {"method": "r²SCAN", "program": "dft", "energy_above_hull_meV_per_atom": 54}, "notes_on_the_results": {"notes": ["By their coarse meshes of k-points, the list's energies can be several meV off.", "The polarisation is averaged over about 0.1 eV, and is negative since it favours the minority spin.", "The magnetic order is undecided, since the lowest states are too close to rank with confidence. One of them has opposed spins and no net moment, and the values are for another.", "This is the lowest state found from 12 collinear starts. The list's distances and energies, per magnetic atom, are from rougher runs with fewer k-points, on the structure relaxed from parallel spins. With the full k-points, and relaxed only where that promised a gain, the best other state lies 2.4 meV per magnetic atom higher. The list leaves out the state without moments, which lies at +136. The atoms that count as magnetic here are half of the F.", "The ground state's Fermi level lies less than 0.1 eV above a gap of about 1.1 eV, with 1 electron between them for every 19 atoms, and less than 0.1 eV below a gap of about 4.6 eV, with 2 holes between them for every 19 atoms. It is a half-metal, with its gap in the majority spin. The crystal's carriers and moments are those of holes in its anions' p bands. A functional without exact exchange spreads such holes too far, and so can a hybrid on the same symmetric structure. A real crystal would probably trap them, on single anions or in bonds between two, and not be a magnetic metal."]}}